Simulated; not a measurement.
{"formula": "Li2CuO2", "space_group": "Immm", "property": "infrared spectrum", "method": {"name": "r²SCAN, from the harmonic vibrations at Γ and the Born charges, with those charges from Berry phases, and with the electronic permittivity in HSE06", "program": "our DFT code", "known_error": "In our tests of r²SCAN on 200 measured infrared and Raman lines of 41 crystals, half of the frequencies were within 1.6% and nine in ten within 7%, soft ones worst, but no intensity was compared with a measurement; none of those tests was on a magnet."}, "notes": ["In our tests HSE06's electronic permittivity was 5% below the measured one in MnO, and 7 to 25% below PBEsol+U's in four oxides.", "By symmetry, the optical modes are 2Ag + 2B2g + 2B3g, seen in Raman spectra alone; and 2B1u + 2B2u + 2B3u, seen in infrared spectra alone.", "Only a few kinds of bond are examined in naming a mode's motion, so it may also stretch others.", "The lines are at their harmonic, transverse frequencies. Stability away from Γ wasn't calculated. Intensities are areas, averaged over directions and for a mole of the formula as it's written. A relative one has the largest as 100, and is null where symmetry forbids the line. Brackets give the direction of the field that is absorbed. Only the main shares of the kinetic energy are given.", "The remaining notes are on the crystal's structure and ground state.", "r²SCAN can choose the wrong magnetic order, or give one to a crystal that really has none."], "caution": "Some of these results are doubtful; see the notes after them.", "values": {"infrared_active_lines": 6, "strongest_line_cm-1": 471, "its_intensity_km_per_mol": 988, "total_intensity_km_per_mol": 2374, "highest_polar_longitudinal_frequency_cm-1": 716, "lines": [{"frequency_cm-1": 243, "symmetry": "B2u (∥ b)", "relative_intensity": 0, "raman_active": false, "kinetic_energy": "Cu 42%, O 34%, Li 24%"}, {"frequency_cm-1": 292, "symmetry": "B3u (∥ a)", "relative_intensity": 3, "raman_active": false, "kinetic_energy": "Li 73%, Cu 25%"}, {"frequency_cm-1": 322, "symmetry": "B3g", "relative_intensity": null, "raman_active": true, "kinetic_energy": "O 95%"}, {"frequency_cm-1": 361, "symmetry": "B2g", "relative_intensity": null, "raman_active": true, "kinetic_energy": "O 79%, Li 21%", "motion": "stretches Cu–O"}, {"frequency_cm-1": 393, "symmetry": "Ag", "relative_intensity": null, "raman_active": true, "kinetic_energy": "Li 100%", "motion": "stretches Li–O"}, {"frequency_cm-1": 442, "symmetry": "B2g", "relative_intensity": null, "raman_active": true, "kinetic_energy": "Li 79%, O 21%", "motion": "stretches Li–O"}, {"frequency_cm-1": 446, "symmetry": "B1u (∥ c)", "relative_intensity": 1, "raman_active": false, "kinetic_energy": "Cu 40%, Li 34%, O 26%", "motion": "stretches Cu–O"}, {"frequency_cm-1": 471, "symmetry": "B3u (∥ a)", "relative_intensity": 100, "raman_active": false, "kinetic_energy": "O 69%, Cu 17%", "motion": "stretches Cu–O"}, {"frequency_cm-1": 491, "symmetry": "B1u (∥ c)", "relative_intensity": 91, "raman_active": false, "kinetic_energy": "Li 53%, O 45%", "motion": "stretches Li–O"}, {"frequency_cm-1": 521, "symmetry": "B2u (∥ b)", "relative_intensity": 45, "raman_active": false, "kinetic_energy": "Li 63%, O 36%", "motion": "stretches Li–O"}, {"frequency_cm-1": 584, "symmetry": "Ag", "relative_intensity": null, "raman_active": true, "kinetic_energy": "O 100%", "motion": "stretches Cu–O"}, {"frequency_cm-1": 631, "symmetry": "B3g", "relative_intensity": null, "raman_active": true, "kinetic_energy": "Li 95%", "motion": "stretches Li–O"}]}, "structure": {"cell": {"a": 2.859, "b": 3.661, "c": 9.255}, "sites": [["Li", "4i", 0, 0, 0.289], ["Cu", "2a", 0, 0, 0], ["O", "4j", 0.5, 0, 0.1435]], "relaxed_in": "r²SCAN", "starting_structure": "a measured one from the Crystallography Open Database"}, "ground_state": {"method": "r²SCAN", "program": "our DFT code", "energy_above_hull_meV_per_atom": 0, "magnetic_order": "antiferromagnetic"}, "notes_on_the_results": {"notes": ["The second strongest line, at 491 cm⁻¹, is 91% as strong as the strongest, so a small error could make them change places.", "The Born charges, as means over directions and each element's atoms, are 1.06 for Li, 1.46 for Cu and −1.80 for O. A line's dipole needn't follow from the mean Born charges, since their principal values run from 0.23 to 2.63 for Cu and from −2.29 to −1.13 for O.", "The remaining notes are on the crystal's structure and ground state.", "An estimate puts this formula's other structure higher. It rests on a stored DFT result in VASP's r²SCAN+rVV10, shifted by a fit to the scale of our DFT code's r²SCAN. Only the shift depends on a structure that a learned potential relaxed.", "Without a U, the gap in r²SCAN of a compound with moments on an open d shell can be several times too narrow."]}, "run_times": {"this_property": ["Our DFT code, r²SCAN finite-difference Γ-point phonons with their ground state (10 atoms, 140 k-points, spin-polarised): 32 s on 16 vCPUs (AMD EPYC).", "Our DFT code, r²SCAN single point with Berry-phase polarisation, 6 runs (10 atoms, 320 k-points, spin-polarised): 13 to 31 s each on 4 vCPUs (AMD EPYC), summing to 2.6 min.", "Our DFT code, r²SCAN single point with Berry-phase polarisation, 3 runs (10 atoms, 320 k-points, spin-polarised): 8 to 14 s each on 16 vCPUs (AMD EPYC), summing to 34 s.", "Our DFT code, HSE06 single point (10 atoms, 40 k-points, spin-polarised): 7 s on 16 vCPUs (AMD EPYC).", "Our DFT code, HSE06 DFPT permittivity and Born charges with their ground state (10 atoms, 40 k-points, further k-points of its own for the field's response, spin-polarised): 41 s on 16 vCPUs (AMD EPYC).", "Together these used 41 vCPU-minutes."]}}